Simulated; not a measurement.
{"material": "amorphous Si₆₃C₃₁N₆ at 2.505 g/cm³", "family": "covalent amorphous films", "design": {"base": "Si", "second": "N", "second_percent": 6, "third": "C", "third_percent": 31, "fourth": null, "fourth_percent": 0, "packing": 99}, "nominal_atomic_percent": {"C": 31.0, "N": 6.0, "Si": 63.0}, "method": "One cell of this glass, which learned potentials quenched from the melt and DFT then relaxed. One cell's values scatter about the glass's. Springs hindered gas molecules from forming while it was hot, and where there is Si they also hinder any O from bonding to C or H. The density is an input. So fast a quench leaves far more dangling bonds than a real film has, and the composition may really crystallise or unmix. VASP then calculated the cells in r²SCAN+rVV10 at one k-point, without spin. A cell counts as relaxed if no force is over 0.15 eV/Å. A learned potential proposes how the ions follow a strain or a field, and directions in which it slides are pinned. That can leave one cell's modulus a fifth too high. The moduli are Voigt's averages, an upper bound. Neighbours are counted within 0.4 Å of the sum of their covalent radii but not across four-membered rings, and their means are over the atoms other than hydrogen. The mean bond length averages each kind of bond's median, and leaves out bonds to hydrogen. The formation energy is from the elements' crystals and molecules, whose runs had their own cutoff and k-meshes, with no correction. The electrons' responses are plain r²SCAN's. The spectrum is of independent electrons on a finer mesh, with the empty bands raised by HSE06's shift. The index is at 633 nm, from ε∞ in a finite field, with that spectrum's dispersion. A defect's absorption can pull a cell's index below √ε∞.", "check_against_measurements": {"summary": "Against measurements on deposited films, at their measured densities, this method's mean error, and its root-mean-square error in a change, were: Young's modulus 15% high and 31% (9 cases, and 4 with no value); index 31% high and 76% (10 cases, and 7 with no value); dielectric constant κ 4% low and 23% (13 cases, and 1 with no value). Over amorphous materials of all sorts, they were 1% high and 2% for 50 bond lengths, and 1% high and 13% for 53 coordination numbers. The index did no better than predicting no change. No formation energy or thermal conductivity was compared.", "properties": {"Young's modulus": {"bar": "missed, with an error in a change of 31%, against a bar of 22% and 143% for predicting no change", "least_change_taken_as_resolved": "37%"}, "dielectric constant κ": {"bar": "missed, with an error in a change of 23%, against a bar of 15% and 40% for predicting no change", "least_change_taken_as_resolved": "27%"}, "mean bond length": {"bar": "missed, with an error in a change of 2.7% among films, against a bar of 2% and 22% for predicting no change", "least_change_taken_as_resolved": "4%"}, "mean coordination number": {"bar": "missed, with an error in a change of 13% (15% among films), against a bar of 10% and 69% for predicting no change", "least_change_taken_as_resolved": "17%"}}, "failed": {"refractive index": "an error in a change of 76%, against a bar of 3.5% and 18% for predicting no change"}}, "atoms_in_the_cell": {"C": 31, "N": 6, "Si": 63}, "density_g_per_cm3": 2.505, "youngs_modulus_gpa": 176.805, "mean_coordination": 3.82, "mean_bond_length_angstrom": 2.03, "formation_energy_ev_per_atom": 0.133, "pressure_gpa": -5.012, "bulk_modulus_gpa": 88.752, "shear_modulus_gpa": 75.688, "hse06_gap_between_levels_at_gamma_ev": 0.457, "failures": ["It gave no response to a field. Its ε∞ was very uneven or far too large, as a level in the gap can make it, and is left out."], "structure_from_the_learned_potential": {"cubic_cell_side_angstrom": 11.384, "positions_angstrom": {"C": [[7.289, 0.875, 1.542], [9.132, 8.436, 8.27], [7.733, 6.118, 6.656], [6.728, 7.124, 9.66], [7.85, 9.005, 5.447], [2.902, 8.381, 7.043], [1.891, 10.995, 0.233], [10.095, 0.088, 0.825], [11.226, 9.672, 10.014], [0.138, 6.878, 9.04], [1.288, 5.387, 3.753], [1.144, 8.409, 4.425], [4.373, 11.087, 2.218], [9.92, 2.123, 3.166], [9.933, 7.223, 3.438], [4.371, 4.815, 4.693], [1.182, 11.321, 2.934], [0.134, 9.623, 6.95], [8.355, 9.186, 2.238], [9.074, 0.072, 6.883], [0.027, 8.967, 1.585], [4.957, 2.695, 2.676], [7.052, 6.665, 3.604], [3.753, 9.52, 4.515], [0.345, 1.032, 5.683], [10.888, 6.425, 6.284], [2.865, 10.734, 5.227], [10.23, 10.444, 4.077], [5.341, 10.328, 6.578], [8.862, 5.31, 9.235], [9.379, 7.438, 11.292]], "N": [[2.406, 2.463, 4.31], [8.075, 9.684, 10.895], [2.734, 8.788, 1.937], [5.363, 7.346, 5.929], [4.265, 1.422, 0.008], [4.704, 1.857, 5.755]], "Si": [[2.697, 6.532, 6.828], [5.148, 2.285, 10.177], [5.394, 8.359, 9.2], [10.588, 10.958, 5.869], [10.215, 6.04, 10.337], [0.832, 1.38, 7.473], [1.776, 0.725, 4.469], [0.726, 5.707, 7.661], [4.436, 8.791, 6.085], [10.718, 0.51, 2.617], [6.536, 1.158, 8.693], [6.756, 8.171, 2.29], [0.097, 6.839, 4.478], [0.436, 10.649, 8.508], [2.82, 8.229, 3.588], [9.4, 3.828, 8.026], [4.555, 4.379, 1.692], [4.75, 5.706, 6.354], [6.266, 10.249, 8.199], [9.909, 1.466, 10.829], [4.064, 0.278, 6.386], [2.923, 6.032, 4.466], [6.984, 5.216, 9.651], [8.102, 1.517, 3.261], [6.214, 3.913, 11.377], [8.913, 1.327, 8.464], [5.154, 1.127, 1.582], [2.692, 10.596, 1.786], [7.915, 0.961, 5.583], [1.695, 9.33, 5.977], [8.14, 6.879, 8.32], [6.668, 3.303, 3.139], [0.173, 10.391, 0.303], [6.549, 4.663, 7.32], [0.647, 2.667, 10.631], [7.5, 7.945, 11.257], [9.49, 8.961, 10.08], [2.648, 0.979, 10.794], [9.318, 5.288, 6.046], [1.134, 8.172, 10.023], [10.758, 7.922, 7.534], [10.588, 2.5, 4.981], [5.181, 9.962, 3.331], [6.593, 10.452, 5.152], [4.117, 2.878, 4.402], [7.015, 7.322, 5.414], [1.498, 7.894, 1.07], [1.12, 3.622, 4.284], [6.244, 2.286, 6.611], [2.83, 0.223, 8.493], [8.348, 10.656, 1.002], [8.284, 9.727, 7.199], [1.699, 5.556, 1.832], [9.828, 8.049, 1.672], [8.025, 2.485, 0.665], [0.367, 9.673, 3.31], [3.037, 8.986, 8.813], [5.742, 5.343, 3.458], [8.794, 5.726, 3.63], [9.575, 3.733, 2.13], [11.327, 4.519, 0.574], [9.034, 9.056, 3.964], [0.33, 3.465, 8.415]]}}, "structure_relaxed_by_dft": {"cubic_cell_side_angstrom": 11.384, "positions_angstrom": {"C": [[7.259, 0.87, 1.574], [9.134, 8.438, 8.28], [7.706, 6.121, 6.683], [6.742, 7.111, 9.745], [7.844, 9.011, 5.458], [2.882, 8.398, 7.051], [1.906, 10.994, 0.229], [10.073, 0.112, 0.83], [11.217, 9.688, 10.016], [0.153, 6.884, 9.046], [1.294, 5.391, 3.731], [1.149, 8.41, 4.425], [4.365, 11.084, 2.239], [9.915, 2.13, 3.177], [9.926, 7.254, 3.449], [4.37, 4.815, 4.72], [1.18, 11.326, 2.926], [0.12, 9.628, 6.935], [8.349, 9.192, 2.245], [9.061, 0.108, 6.861], [0.031, 8.985, 1.591], [4.901, 2.718, 2.668], [7.055, 6.663, 3.604], [3.752, 9.514, 4.503], [0.364, 1.033, 5.67], [10.891, 6.42, 6.289], [2.874, 10.729, 5.206], [10.222, 10.464, 4.064], [5.329, 10.32, 6.565], [8.875, 5.293, 9.269], [9.401, 7.442, 11.303]], "N": [[2.406, 2.471, 4.298], [8.058, 9.665, 10.917], [2.734, 8.803, 1.937], [5.334, 7.336, 5.873], [4.314, 1.386, 11.362], [4.693, 1.875, 5.774]], "Si": [[2.683, 6.554, 6.807], [5.415, 2.165, 10.324], [5.379, 8.182, 9.001], [10.589, 10.975, 5.857], [10.236, 6.054, 10.332], [0.826, 1.384, 7.47], [1.773, 0.714, 4.467], [0.739, 5.703, 7.657], [4.416, 8.783, 6.076], [10.704, 0.505, 2.63], [6.562, 1.1, 8.665], [6.752, 8.149, 2.285], [0.094, 6.851, 4.481], [0.47, 10.633, 8.507], [2.818, 8.232, 3.578], [9.435, 3.846, 8.047], [4.459, 4.423, 1.72], [4.74, 5.717, 6.382], [6.234, 10.187, 8.192], [9.936, 1.457, 10.817], [4.054, 0.27, 6.379], [2.921, 6.043, 4.468], [7.017, 5.212, 9.701], [8.085, 1.54, 3.311], [6.169, 3.979, 0.071], [8.934, 1.373, 8.434], [5.151, 1.127, 1.634], [2.671, 10.623, 1.812], [7.842, 0.933, 5.587], [1.692, 9.34, 5.974], [8.125, 6.89, 8.342], [6.656, 3.335, 2.993], [0.187, 10.402, 0.302], [6.529, 4.677, 7.36], [0.671, 2.657, 10.602], [7.512, 7.918, 11.288], [9.487, 8.959, 10.089], [2.691, 0.937, 10.755], [9.312, 5.272, 6.076], [1.145, 8.189, 10.024], [10.755, 7.921, 7.537], [10.631, 2.536, 5.006], [5.182, 9.92, 3.3], [6.561, 10.427, 5.127], [4.108, 2.896, 4.415], [7.003, 7.326, 5.421], [1.507, 7.925, 1.056], [1.108, 3.604, 4.192], [6.225, 2.307, 6.627], [2.827, 0.186, 8.477], [8.329, 10.651, 1.012], [8.274, 9.733, 7.207], [1.681, 5.565, 1.811], [9.834, 8.067, 1.672], [7.977, 2.477, 0.692], [0.367, 9.68, 3.323], [3.067, 8.992, 8.844], [5.743, 5.344, 3.462], [8.795, 5.751, 3.635], [9.6, 3.73, 2.115], [11.332, 4.504, 0.541], [9.025, 9.057, 3.97], [0.361, 3.472, 8.384]]}}, "run_times": ["melt and quenches on learned NEPs in LAMMPS, and an anneal on PET-MAD-S 1.6, 6 runs (100 atoms): 3,722 to 4,201 s each on 4 vCPUs (AMD EPYC).", "r²SCAN+rVV10 relaxation in VASP, 6 runs (100 atoms): 448 to 927 s each on 16 vCPUs (AMD EPYC, Intel Xeon).", "r²SCAN response to a field in VASP, 2 runs (100 atoms): 815 to 1,278 s each on 16 vCPUs (Intel Xeon).", "r²SCAN+rVV10 force constants in VASP, 2 runs (100 atoms): 366 to 711 s each on 16 vCPUs (AMD EPYC, Intel Xeon).", "r²SCAN+rVV10 elastic constants in VASP, 6 runs (100 atoms): 581 to 1,047 s each on 16 vCPUs (AMD EPYC, Intel Xeon).", "HSE06 levels in VASP, 4 runs (100 atoms): 83 to 131 s each on 16 vCPUs (AMD EPYC, Intel Xeon).", "r²SCAN optical spectrum in VASP, 4 runs (100 atoms): 372 to 903 s each on 16 vCPUs (AMD EPYC).", "r²SCAN response to a field in VASP, with no result, 2 runs: 46 to 5,957 s each on 16 vCPUs (AMD EPYC, Intel Xeon)."]}